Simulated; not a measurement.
{"material": "amorphous B₀.₇Hf₀.₃O₁N₀.₄₃ on GaN", "family": "amorphous insulators on GaN and silicon carbide", "design": {"channel": "GaN", "host": "B", "guest": "Hf", "share": 0.3, "nitrogen": 0.3}, "what": "one periodic stack of amorphous B₀.₇Hf₀.₃O₁N₀.₄₃ and GaN(0001), with two interfaces", "formula": "Ga120Hf16B37H18N145O59", "method": "Quenched from the melt with the learned potential PET-MAD, and partly relaxed in r²SCAN with the channel's inner planes held. The barriers use this stack's line-up, HSE06 edges for the channel, and dielectric-dependent PBE0 edges for the vibrating glass. The channel is two mirrored halves, whose backs are capped with hydrogen and face each other across a gap.", "check_against_measurements": {"summary": "Barriers for holes were compared with 18 photoemission values from three groups, mostly of simple oxides on GaN. A change of insulator within one group's values was 0.63 eV off, against 1.03 eV for predicting no change, but among the metal oxides alone it was hardly better than predicting no change. Barriers for electrons failed the same check (1.6 eV off, no better than no change), and oxynitrides, the interface's own dipole and the other properties are unchecked.", "properties": {"barrier for holes": {"bar": "missed, with an error in a change of 0.63 eV, where 0.5 was allowed and predicting no change gives 1.03", "least_change_taken_as_resolved": "0.65 eV"}}, "failed": {"barrier for electrons": "an error in a change of 1.63 eV, against a bar of 0.50 and 1.60 for predicting no change"}}, "known_limit": "Against 12 measured cases on GaN and SiC, ten of this method's conduction edges were within about 0.8 eV, as often high as low. MgO's was about 3 eV too low, and that of an oxide of Al and Ti 1.5 eV too high. So a change in the barrier for electrons between insulators was no better than predicting none.", "caveats": ["By our own rule, a cell is partly crystallised if its cations' strongest Bragg peak is over half a perfect crystal's. Glassy ones have 0.15 to 0.4 of it, and some lie between.", "The hybrid's gaps of these glasses can miss those of real films by about 2 eV either way. Silica's is 9.9 eV against a measured 8.9 (Afanas'ev and Stesmans, 2000), and MgO's barriers on GaN are 2.3 eV for holes and 0.1 for electrons, against a measured 1.2 and 2.8 (Supardan and colleagues, 2019)."], "quench_ps": 13.8, "partly_crystallised": false, "strongest_bragg_peak_of_the_cations": 0.148, "barriers_ev": {"electrons": 2.777, "holes": 0.493}, "r2scan_gap_at_one_k_point_ev": 1.441, "largest_force_left_ev_angstrom": 0.229, "structure_from_learned_potential": {"lattice_angstrom": [[9.567, 5.524, 0.0], [-9.567, 5.524, 0.0], [0.0, 0.0, 47.582]], "sites_fractional": [["Ga", 0.0012, 0.4993, 0.5869], ["Ga", 0.1701, 0.8359, 0.5898], ["Ga", 0.0011, 0.9945, 0.5855], ["Ga", 0.1713, 0.3319, 0.5879], ["Ga", 0.3286, 0.6601, 0.5885], ["Ga", 0.3431, 0.163, 0.591], ["Ga", 0.5069, 0.4927, 0.5914], ["Ga", 0.6642, 0.8333, 0.5899], ["Ga", 0.498, 0.9887, 0.5918], ["Ga", 0.6677, 0.3236, 0.5869], ["Ga", 0.8331, 0.6622, 0.5821], ["Ga", 0.8418, 0.1647, 0.5914], ["N", 0.1665, 0.6686, 0.5754], ["N", 0.3374, 0.9972, 0.576], ["N", 0.1735, 0.1642, 0.5768], ["N", 0.3417, 0.498, 0.5766], ["N", 0.4957, 0.8239, 0.5754], ["N", 0.5026, 0.3279, 0.5752], ["N", 0.6672, 0.6665, 0.5771], ["N", 0.835, 0.998, 0.5762], ["N", 0.6702, 0.1551, 0.5768], ["N", 0.8311, 0.495, 0.5742], ["N", 0.0011, 0.8275, 0.5745], ["N", 0.0036, 0.3321, 0.5758], ["Ga", 0.1674, 0.668, 0.5346], ["Ga", 0.3348, 0.0004, 0.5354], ["Ga", 0.1694, 0.1674, 0.5351], ["Ga", 0.3352, 0.5004, 0.5353], ["Ga", 0.499, 0.8327, 0.535], ["Ga", 0.4995, 0.3324, 0.5348], ["Ga", 0.6644, 0.6667, 0.5348], ["Ga", 0.8326, 0.0003, 0.535], ["Ga", 0.6667, 0.1634, 0.5355], ["Ga", 0.8327, 0.498, 0.5333], ["Ga", 0.0019, 0.8335, 0.5334], ["Ga", 0.9998, 0.3321, 0.5348], ["N", 0.0, 0.5, 0.5216], ["N", 0.1667, 0.8333, 0.5216], ["N", 0.0, 0.0, 0.5216], ["N", 0.1667, 0.3333, 0.5216], ["N", 0.3333, 0.6667, 0.5216], ["N", 0.3333, 0.1667, 0.5216], ["N", 0.5, 0.5, 0.5216], ["N", 0.6667, 0.8333, 0.5216], ["N", 0.5, 0.0, 0.5216], ["N", 0.6667, 0.3333, 0.5216], ["N", 0.8333, 0.6667, 0.5216], ["N", 0.8333, 0.1667, 0.5216], ["Ga", 0.0, 0.5, 0.4805], ["Ga", 0.1667, 0.8333, 0.4805], ["Ga", 0.0, 0.0, 0.4805], ["Ga", 0.1667, 0.3333, 0.4805], ["Ga", 0.3333, 0.6667, 0.4805], ["Ga", 0.3333, 0.1667, 0.4805], ["Ga", 0.5, 0.5, 0.4805], ["Ga", 0.6667, 0.8333, 0.4805], ["Ga", 0.5, 0.0, 0.4805], ["Ga", 0.6667, 0.3333, 0.4805], ["Ga", 0.8333, 0.6667, 0.4805], ["Ga", 0.8333, 0.1667, 0.4805], ["N", 0.1667, 0.6667, 0.4671], ["N", 0.3333, 1.0, 0.4671], ["N", 0.1667, 0.1667, 0.4671], ["N", 0.3333, 0.5, 0.4671], ["N", 0.5, 0.8333, 0.4671], ["N", 0.5, 0.3333, 0.4671], ["N", 0.6667, 0.6667, 0.4671], ["N", 0.8333, 1.0, 0.4671], ["N", 0.6667, 0.1667, 0.4671], ["N", 0.8333, 0.5, 0.4671], ["N", 0.0, 0.8333, 0.4671], ["N", 1.0, 0.3333, 0.4671], ["Ga", 0.1667, 0.6667, 0.4259], ["Ga", 0.3333, 1.0, 0.4259], ["Ga", 0.1667, 0.1667, 0.4259], ["Ga", 0.3333, 0.5, 0.4259], ["Ga", 0.5, 0.8333, 0.4259], ["Ga", 0.5, 0.3333, 0.4259], ["Ga", 0.6667, 0.6667, 0.4259], ["Ga", 0.8333, 1.0, 0.4259], ["Ga", 0.6667, 0.1667, 0.4259], ["Ga", 0.8333, 0.5, 0.4259], ["Ga", 0.0, 0.8333, 0.4259], ["Ga", 1.0, 0.3333, 0.4259], ["N", 0.0, 0.5, 0.4125], ["N", 0.1667, 0.8333, 0.4125], ["N", 0.0, 0.0, 0.4125], ["N", 0.1667, 0.3333, 0.4125], ["N", 0.3333, 0.6667, 0.4125], ["N", 0.3333, 0.1667, 0.4125], ["N", 0.5, 0.5, 0.4125], ["N", 0.6667, 0.8333, 0.4125], ["N", 0.5, 0.0, 0.4125], ["N", 0.6667, 0.3333, 0.4125], ["N", 0.8333, 0.6667, 0.4125], ["N", 0.8333, 0.1667, 0.4125], ["Ga", 0.0, 0.5, 0.3713], ["Ga", 0.1667, 0.8333, 0.3713], ["Ga", 0.0, 0.0, 0.3713], ["Ga", 0.1667, 0.3333, 0.3713], ["Ga", 0.3333, 0.6667, 0.3713], ["Ga", 0.3333, 0.1667, 0.3713], ["Ga", 0.5, 0.5, 0.3713], ["Ga", 0.6667, 0.8333, 0.3713], ["Ga", 0.5, 0.0, 0.3713], ["Ga", 0.6667, 0.3333, 0.3713], ["Ga", 0.8333, 0.6667, 0.3713], ["Ga", 0.8333, 0.1667, 0.3713], ["N", 0.1667, 0.6667, 0.3579], ["N", 0.3333, 1.0, 0.3579], ["N", 0.1667, 0.1667, 0.3579], ["N", 0.3333, 0.5, 0.3579], ["N", 0.5, 0.8333, 0.3579], ["N", 0.5, 0.3333, 0.3579], ["N", 0.6667, 0.6667, 0.3579], ["N", 0.8333, 1.0, 0.3579], ["N", 0.6667, 0.1667, 0.3579], ["N", 0.8333, 0.5, 0.3579], ["N", 0.0, 0.8333, 0.3579], ["N", 1.0, 0.3333, 0.3579], ["H", 0.3333, 1.0, 0.3364], ["H", 0.1667, 0.1667, 0.3364], ["H", 0.3333, 0.5, 0.3364], ["H", 0.5, 0.8333, 0.3364], ["H", 0.6667, 0.6667, 0.3364], ["H", 0.6667, 0.1667, 0.3364], ["H", 0.8333, 0.5, 0.3364], ["H", 0.0, 0.8333, 0.3364], ["H", 1.0, 0.3333, 0.3364], ["Ga", 0.0016, 0.503, 0.003], ["Ga", 0.1722, 0.8443, 0.9969], ["Ga", 0.9983, 0.0026, 0.004], ["Ga", 0.1698, 0.332, 0.9998], ["Ga", 0.3375, 0.6649, 0.9988], ["Ga", 0.3384, 0.1693, 0.0016], ["Ga", 0.4976, 0.5, 0.9987], ["Ga", 0.666, 0.839, 0.0005], ["Ga", 0.4989, 0.0005, 0.9988], ["Ga", 0.6669, 0.332, 0.0069], ["Ga", 0.8413, 0.6777, 0.9964], ["Ga", 0.8347, 0.1701, 0.9997], ["N", 0.1691, 0.6717, 0.0105], ["N", 0.3367, 0.003, 0.0147], ["N", 0.1715, 0.1684, 0.0143], ["N", 0.3307, 0.4985, 0.0144], ["N", 0.4971, 0.834, 0.0134], ["N", 0.5035, 0.3377, 0.0141], ["N", 0.6689, 0.6694, 0.0111], ["N", 0.8318, 0.0048, 0.0148], ["N", 0.6668, 0.1658, 0.0144], ["N", 0.8343, 0.5036, 0.012], ["N", 0.0039, 0.837, 0.0139], ["N", 0.0036, 0.337, 0.0127], ["Ga", 0.169, 0.6694, 0.0539], ["Ga", 0.3338, 0.9999, 0.0548], ["Ga", 0.1679, 0.1673, 0.0552], ["Ga", 0.3329, 0.4999, 0.0546], ["Ga", 0.4994, 0.8335, 0.0543], ["Ga", 0.4987, 0.3341, 0.0555], ["Ga", 0.6672, 0.6671, 0.0533], ["Ga", 0.8324, 0.0002, 0.0553], ["Ga", 0.666, 0.1641, 0.0554], ["Ga", 0.8344, 0.5025, 0.0552], ["Ga", 0.0012, 0.8333, 0.0545], ["Ga", 0.0008, 0.3329, 0.0547], ["N", 0.0, 0.5, 0.068], ["N", 0.1667, 0.8333, 0.068], ["N", 0.0, 0.0, 0.068], ["N", 0.1667, 0.3333, 0.068], ["N", 0.3333, 0.6667, 0.068], ["N", 0.3333, 0.1667, 0.068], ["N", 0.5, 0.5, 0.068], ["N", 0.6667, 0.8333, 0.068], ["N", 0.5, 0.0, 0.068], ["N", 0.6667, 0.3333, 0.068], ["N", 0.8333, 0.6667, 0.068], ["N", 0.8333, 0.1667, 0.068], ["Ga", 0.0, 0.5, 0.1092], ["Ga", 0.1667, 0.8333, 0.1092], ["Ga", 0.0, 0.0, 0.1092], ["Ga", 0.1667, 0.3333, 0.1092], ["Ga", 0.3333, 0.6667, 0.1092], ["Ga", 0.3333, 0.1667, 0.1092], ["Ga", 0.5, 0.5, 0.1092], ["Ga", 0.6667, 0.8333, 0.1092], ["Ga", 0.5, 0.0, 0.1092], ["Ga", 0.6667, 0.3333, 0.1092], ["Ga", 0.8333, 0.6667, 0.1092], ["Ga", 0.8333, 0.1667, 0.1092], ["N", 0.1667, 0.6667, 0.1226], ["N", 0.3333, 1.0, 0.1226], ["N", 0.1667, 0.1667, 0.1226], ["N", 0.3333, 0.5, 0.1226], ["N", 0.5, 0.8333, 0.1226], ["N", 0.5, 0.3333, 0.1226], ["N", 0.6667, 0.6667, 0.1226], ["N", 0.8333, 1.0, 0.1226], ["N", 0.6667, 0.1667, 0.1226], ["N", 0.8333, 0.5, 0.1226], ["N", 0.0, 0.8333, 0.1226], ["N", 1.0, 0.3333, 0.1226], ["Ga", 0.1667, 0.6667, 0.1637], ["Ga", 0.3333, 1.0, 0.1637], ["Ga", 0.1667, 0.1667, 0.1637], ["Ga", 0.3333, 0.5, 0.1637], ["Ga", 0.5, 0.8333, 0.1637], ["Ga", 0.5, 0.3333, 0.1637], ["Ga", 0.6667, 0.6667, 0.1637], ["Ga", 0.8333, 1.0, 0.1637], ["Ga", 0.6667, 0.1667, 0.1637], ["Ga", 0.8333, 0.5, 0.1637], ["Ga", 0.0, 0.8333, 0.1637], ["Ga", 1.0, 0.3333, 0.1637], ["N", 0.0, 0.5, 0.1772], ["N", 0.1667, 0.8333, 0.1772], ["N", 0.0, 0.0, 0.1772], ["N", 0.1667, 0.3333, 0.1772], ["N", 0.3333, 0.6667, 0.1772], ["N", 0.3333, 0.1667, 0.1772], ["N", 0.5, 0.5, 0.1772], ["N", 0.6667, 0.8333, 0.1772], ["N", 0.5, 0.0, 0.1772], ["N", 0.6667, 0.3333, 0.1772], ["N", 0.8333, 0.6667, 0.1772], ["N", 0.8333, 0.1667, 0.1772], ["Ga", 0.0, 0.5, 0.2183], ["Ga", 0.1667, 0.8333, 0.2183], ["Ga", 0.0, 0.0, 0.2183], ["Ga", 0.1667, 0.3333, 0.2183], ["Ga", 0.3333, 0.6667, 0.2183], ["Ga", 0.3333, 0.1667, 0.2183], ["Ga", 0.5, 0.5, 0.2183], ["Ga", 0.6667, 0.8333, 0.2183], ["Ga", 0.5, 0.0, 0.2183], ["Ga", 0.6667, 0.3333, 0.2183], ["Ga", 0.8333, 0.6667, 0.2183], ["Ga", 0.8333, 0.1667, 0.2183], ["N", 0.1667, 0.6667, 0.2318], ["N", 0.3333, 1.0, 0.2318], ["N", 0.1667, 0.1667, 0.2318], ["N", 0.3333, 0.5, 0.2318], ["N", 0.5, 0.8333, 0.2318], ["N", 0.5, 0.3333, 0.2318], ["N", 0.6667, 0.6667, 0.2318], ["N", 0.8333, 1.0, 0.2318], ["N", 0.6667, 0.1667, 0.2318], ["N", 0.8333, 0.5, 0.2318], ["N", 0.0, 0.8333, 0.2318], ["N", 1.0, 0.3333, 0.2318], ["H", 0.3333, 1.0, 0.2532], ["H", 0.1667, 0.1667, 0.2532], ["H", 0.3333, 0.5, 0.2532], ["H", 0.5, 0.8333, 0.2532], ["H", 0.6667, 0.6667, 0.2532], ["H", 0.6667, 0.1667, 0.2532], ["H", 0.8333, 0.5, 0.2532], ["H", 0.0, 0.8333, 0.2532], ["H", 1.0, 0.3333, 0.2532], ["O", 0.7841, 0.8726, 0.7723], ["O", 0.8212, 0.1953, 0.6862], ["N", 0.7018, 0.6692, 0.7415], ["N", 0.9027, 0.4096, 0.8846], ["B", 0.7969, 0.9984, 0.8911], ["N", 0.2927, 0.9391, 0.8018], ["B", 0.8171, 0.6878, 0.724], ["N", 0.4439, 0.4642, 0.9615], ["O", 0.2081, 0.6692, 0.8712], ["O", 0.1883, 0.8629, 0.7352], ["B", 0.095, 0.1289, 0.7408], ["Hf", 0.6065, 0.7699, 0.8585], ["N", 0.9129, 0.5105, 0.9361], ["N", 0.1629, 0.8599, 0.6297], ["B", 0.4135, 0.0146, 0.7845], ["Hf", 0.2779, 0.5816, 0.8085], ["B", 0.6748, 0.6431, 0.9166], ["O", 0.3637, 0.5154, 0.92], ["B", 0.9237, 0.9499, 0.78], ["N", 0.4816, 0.9407, 0.6302], ["O", 0.8225, 0.201, 0.9627], ["O", 0.3803, 0.1743, 0.9613], ["B", 0.921, 0.6988, 0.6918], ["O", 0.4836, 0.954, 0.7732], ["N", 0.9681, 0.9382, 0.8073], ["B", 0.3039, 0.1606, 0.7034], ["N", 0.8765, 0.0075, 0.6793], ["B", 0.694, 0.8556, 0.9392], ["O", 0.1475, 0.2769, 0.9615], ["O", 0.9666, 0.5046, 0.6244], ["O", 0.2287, 0.7011, 0.7867], ["O", 0.2624, 0.0749, 0.8614], ["B", 0.9088, 0.4577, 0.9115], ["O", 0.5659, 0.5712, 0.6968], ["N", 0.8829, 0.7979, 0.7028], ["O", 0.4538, 0.3508, 0.7739], ["O", 0.1643, 0.2181, 0.8688], ["Hf", 0.0415, 0.3665, 0.7116], ["O", 0.7467, 0.2133, 0.8543], ["N", 0.268, 0.7853, 0.6796], ["N", 0.7208, 0.9459, 0.9162], ["B", 0.3618, 0.0342, 0.9581], ["B", 0.4569, 0.6189, 0.902], ["O", 0.6843, 0.7284, 0.9389], ["O", 0.387, 0.158, 0.6292], ["B", 0.391, 0.5472, 0.9504], ["O", 0.8514, 0.3662, 0.7256], ["O", 0.5301, 0.1461, 0.6733], ["N", 0.2196, 0.9184, 0.9595], ["O", 0.5731, 0.3042, 0.7346], ["B", 0.2095, 0.7911, 0.8031], ["Hf", 0.5472, 0.3222, 0.6511], ["B", 0.2697, 0.1843, 0.8757], ["O", 0.7, 0.1992, 0.9039], ["O", 0.1044, 0.7443, 0.8237], ["O", 0.0065, 0.8292, 0.9002], ["N", 0.9504, 0.1882, 0.8472], ["B", 0.2222, 0.9853, 0.7243], ["Hf", 0.1169, 0.659, 0.6522], ["O", 0.5431, 0.4652, 0.6276], ["O", 0.3579, 0.5238, 0.6568], ["O", 0.8941, 0.1923, 0.6309], ["O", 0.06, 0.5547, 0.7323], ["Hf", 0.8524, 0.3429, 0.6506], ["B", 0.7435, 0.818, 0.7461], ["B", 0.5125, 0.2703, 0.759], ["B", 0.8494, 0.5962, 0.9392], ["B", 0.777, 0.2734, 0.8816], ["O", 0.6858, 0.3068, 0.6249], ["N", 0.7251, 0.9828, 0.8642], ["O", 0.1376, 0.2913, 0.6832], ["B", 0.7972, 0.1219, 0.8532], ["O", 0.0141, 0.9804, 0.6239], ["N", 0.3587, 0.5039, 0.7849], ["N", 0.5899, 0.6409, 0.8927], ["O", 0.0221, 0.0275, 0.7603], ["O", 0.9616, 0.683, 0.6667], ["B", 0.7757, 0.0542, 0.678], ["N", 0.8785, 0.6046, 0.7169], ["O", 0.0702, 0.2367, 0.7365], ["O", 0.4212, 0.7155, 0.8912], ["N", 0.4553, 0.1598, 0.7793], ["O", 0.1483, 0.0285, 0.6622], ["N", 0.1469, 0.1138, 0.9283], ["B", 0.9226, 0.5108, 0.7264], ["B", 0.3787, 0.2226, 0.791], ["B", 0.2612, 0.4833, 0.6367], ["O", 0.6648, 0.9005, 0.9638], ["O", 0.4468, 0.8156, 0.7335], ["O", 0.0285, 0.4662, 0.6742], ["B", 0.8822, 0.8561, 0.8297], ["O", 0.7283, 0.3858, 0.6757], ["Hf", 0.0489, 0.8963, 0.9394], ["O", 0.3783, 0.2774, 0.6878], ["Hf", 0.3531, 0.4513, 0.6938], ["N", 0.4088, 0.6959, 0.8412], ["O", 0.2461, 0.529, 0.7127], ["B", 0.9593, 0.7856, 0.8743], ["O", 0.9829, 0.0182, 0.9651], ["O", 0.2417, 0.5878, 0.6245], ["O", 0.742, 0.5702, 0.9193], ["O", 0.4495, 0.4894, 0.7378], ["O", 0.6035, 0.0599, 0.7306], ["O", 0.1868, 0.3442, 0.6274], ["N", 0.1991, 0.1077, 0.7258], ["Hf", 0.6567, 0.224, 0.7072], ["Hf", 0.0277, 0.5783, 0.8538], ["B", 0.0246, 0.1562, 0.8698], ["N", 0.4885, 0.0289, 0.9592], ["B", 0.0178, 0.3184, 0.8357], ["O", 0.3743, 0.2696, 0.8934], ["B", 0.4179, 0.4578, 0.7665], ["O", 0.7433, 0.7677, 0.8324], ["O", 0.6605, 0.8637, 0.6274], ["O", 0.3549, 0.6374, 0.9611], ["B", 0.105, 0.9469, 0.6385], ["Hf", 0.254, 0.7265, 0.7199], ["O", 0.2698, 0.1819, 0.807], ["N", 0.9, 0.7085, 0.9592], ["Hf", 0.0405, 0.1404, 0.6548], ["O", 0.9721, 0.8833, 0.8537], ["B", 0.8427, 0.9017, 0.7004], ["B", 0.3399, 0.6929, 0.867], ["Hf", 0.3577, 0.9774, 0.6572], ["B", 0.5783, 0.5794, 0.7251], ["Hf", 0.1663, 0.9894, 0.8254], ["B", 0.5938, 0.922, 0.641], ["N", 0.0764, 0.4468, 0.8268], ["O", 0.6441, 0.9776, 0.668], ["O", 0.7639, 0.9035, 0.7234], ["O", 0.3266, 0.0455, 0.7025], ["O", 0.9423, 0.0763, 0.8914], ["B", 0.0856, 0.1402, 0.9514], ["Hf", 0.3334, 0.2924, 0.9331], ["B", 0.516, 0.9449, 0.7455], ["Hf", 0.671, 0.0839, 0.9384], ["O", 0.9086, 0.6534, 0.8653]]}, "structure_after_r2scan": {"lattice_angstrom": [[9.567, 5.524, 0.0], [-9.567, 5.524, 0.0], [0.0, 0.0, 47.582]], "sites_fractional": [["Ga", 0.999, 0.5007, 0.588], ["Ga", 0.1674, 0.8382, 0.5907], ["Ga", 0.9986, 0.9964, 0.5862], ["Ga", 0.169, 0.3336, 0.5889], ["Ga", 0.3257, 0.6613, 0.5895], ["Ga", 0.3407, 0.1652, 0.5917], ["Ga", 0.5043, 0.4948, 0.5916], ["Ga", 0.6622, 0.8366, 0.5909], ["Ga", 0.4941, 0.9898, 0.5927], ["Ga", 0.665, 0.3253, 0.5878], ["Ga", 0.8315, 0.6636, 0.5829], ["Ga", 0.839, 0.1666, 0.5925], ["N", 0.164, 0.6701, 0.576], ["N", 0.335, 0.9993, 0.5763], ["N", 0.1712, 0.1663, 0.577], ["N", 0.3387, 0.4993, 0.5768], ["N", 0.4931, 0.8252, 0.576], ["N", 0.501, 0.3298, 0.5755], ["N", 0.6659, 0.6692, 0.5774], ["N", 0.8331, 0.0005, 0.5764], ["N", 0.6679, 0.1571, 0.5773], ["N", 0.8291, 0.4961, 0.5745], ["N", 0.9989, 0.8296, 0.5747], ["N", 0.0016, 0.3338, 0.5763], ["Ga", 0.167, 0.6682, 0.5352], ["Ga", 0.3346, 0.0006, 0.5358], ["Ga", 0.1693, 0.1678, 0.5355], ["Ga", 0.3347, 0.5005, 0.5356], ["Ga", 0.4985, 0.8327, 0.5355], ["Ga", 0.4994, 0.3324, 0.5352], ["Ga", 0.6643, 0.6672, 0.5352], ["Ga", 0.8323, 0.0007, 0.5354], ["Ga", 0.6665, 0.1636, 0.5361], ["Ga", 0.8325, 0.4981, 0.5338], ["Ga", 0.0017, 0.8337, 0.5339], ["Ga", 0.9996, 0.3324, 0.5353], ["N", 0.0, 0.5, 0.5216], ["N", 0.1667, 0.8333, 0.5216], ["N", 0.0, 0.0, 0.5216], ["N", 0.1667, 0.3333, 0.5216], ["N", 0.3333, 0.6667, 0.5216], ["N", 0.3333, 0.1667, 0.5216], ["N", 0.5, 0.5, 0.5216], ["N", 0.6667, 0.8333, 0.5216], ["N", 0.5, 0.0, 0.5216], ["N", 0.6667, 0.3333, 0.5216], ["N", 0.8333, 0.6667, 0.5216], ["N", 0.8333, 0.1667, 0.5216], ["Ga", 0.0, 0.5, 0.4805], ["Ga", 0.1667, 0.8333, 0.4805], ["Ga", 0.0, 0.0, 0.4805], ["Ga", 0.1667, 0.3333, 0.4805], ["Ga", 0.3333, 0.6667, 0.4805], ["Ga", 0.3333, 0.1667, 0.4805], ["Ga", 0.5, 0.5, 0.4805], ["Ga", 0.6667, 0.8333, 0.4805], ["Ga", 0.5, 0.0, 0.4805], ["Ga", 0.6667, 0.3333, 0.4805], ["Ga", 0.8333, 0.6667, 0.4805], ["Ga", 0.8333, 0.1667, 0.4805], ["N", 0.1667, 0.6667, 0.4671], ["N", 0.3333, 1.0, 0.4671], ["N", 0.1667, 0.1667, 0.4671], ["N", 0.3333, 0.5, 0.4671], ["N", 0.5, 0.8333, 0.4671], ["N", 0.5, 0.3333, 0.4671], ["N", 0.6667, 0.6667, 0.4671], ["N", 0.8333, 1.0, 0.4671], ["N", 0.6667, 0.1667, 0.4671], ["N", 0.8333, 0.5, 0.4671], ["N", 0.0, 0.8333, 0.4671], ["N", 1.0, 0.3333, 0.4671], ["Ga", 0.1667, 0.6667, 0.4259], ["Ga", 0.3333, 1.0, 0.4259], ["Ga", 0.1667, 0.1667, 0.4259], ["Ga", 0.3333, 0.5, 0.4259], ["Ga", 0.5, 0.8333, 0.4259], ["Ga", 0.5, 0.3333, 0.4259], ["Ga", 0.6667, 0.6667, 0.4259], ["Ga", 0.8333, 1.0, 0.4259], ["Ga", 0.6667, 0.1667, 0.4259], ["Ga", 0.8333, 0.5, 0.4259], ["Ga", 0.0, 0.8333, 0.4259], ["Ga", 1.0, 0.3333, 0.4259], ["N", 0.0, 0.5, 0.4125], ["N", 0.1667, 0.8333, 0.4125], ["N", 0.0, 0.0, 0.4125], ["N", 0.1667, 0.3333, 0.4125], ["N", 0.3333, 0.6667, 0.4125], ["N", 0.3333, 0.1667, 0.4125], ["N", 0.5, 0.5, 0.4125], ["N", 0.6667, 0.8333, 0.4125], ["N", 0.5, 0.0, 0.4125], ["N", 0.6667, 0.3333, 0.4125], ["N", 0.8333, 0.6667, 0.4125], ["N", 0.8333, 0.1667, 0.4125], ["Ga", 0.0, 0.5, 0.3713], ["Ga", 0.1667, 0.8333, 0.3713], ["Ga", 0.0, 0.0, 0.3713], ["Ga", 0.1667, 0.3333, 0.3713], ["Ga", 0.3333, 0.6667, 0.3713], ["Ga", 0.3333, 0.1667, 0.3713], ["Ga", 0.5, 0.5, 0.3713], ["Ga", 0.6667, 0.8333, 0.3713], ["Ga", 0.5, 0.0, 0.3713], ["Ga", 0.6667, 0.3333, 0.3713], ["Ga", 0.8333, 0.6667, 0.3713], ["Ga", 0.8333, 0.1667, 0.3713], ["N", 0.1667, 0.6667, 0.3579], ["N", 0.3333, 1.0, 0.3579], ["N", 0.1667, 0.1667, 0.3579], ["N", 0.3333, 0.5, 0.3579], ["N", 0.5, 0.8333, 0.3579], ["N", 0.5, 0.3333, 0.3579], ["N", 0.6667, 0.6667, 0.3579], ["N", 0.8333, 1.0, 0.3579], ["N", 0.6667, 0.1667, 0.3579], ["N", 0.8333, 0.5, 0.3579], ["N", 0.0, 0.8333, 0.3579], ["N", 1.0, 0.3333, 0.3579], ["H", 0.3333, 1.0, 0.3364], ["H", 0.1667, 0.1667, 0.3364], ["H", 0.3333, 0.5, 0.3364], ["H", 0.5, 0.8333, 0.3364], ["H", 0.6667, 0.6667, 0.3364], ["H", 0.6667, 0.1667, 0.3364], ["H", 0.8333, 0.5, 0.3364], ["H", 0.0, 0.8333, 0.3364], ["H", 1.0, 0.3333, 0.3364], ["Ga", 0.9905, 0.5012, 0.9934], ["Ga", 0.1656, 0.8376, 0.9967], ["Ga", 0.9975, 0.0024, 0.0043], ["Ga", 0.1665, 0.3312, 0.9997], ["Ga", 0.331, 0.6607, 0.9987], ["Ga", 0.3363, 0.1665, 0.0021], ["Ga", 0.4968, 0.4989, 0.9997], ["Ga", 0.6655, 0.8372, 0.9996], ["Ga", 0.4961, 0.9982, 0.9995], ["Ga", 0.6649, 0.3315, 0.0069], ["Ga", 0.8427, 0.6769, 0.9998], ["Ga", 0.8333, 0.1688, 0.9999], ["N", 0.1613, 0.6648, 0.0095], ["N", 0.3339, 0.9999, 0.0149], ["N", 0.17, 0.1683, 0.0145], ["N", 0.3287, 0.4967, 0.0147], ["N", 0.4962, 0.831, 0.0128], ["N", 0.5005, 0.3352, 0.0147], ["N", 0.6686, 0.6701, 0.0118], ["N", 0.8291, 0.0022, 0.0146], ["N", 0.6649, 0.1646, 0.0143], ["N", 0.8323, 0.5006, 0.0129], ["N", 0.0053, 0.8404, 0.0153], ["N", 0.0005, 0.3398, 0.011], ["Ga", 0.1656, 0.6665, 0.0523], ["Ga", 0.333, 0.999, 0.0548], ["Ga", 0.1677, 0.1676, 0.0552], ["Ga", 0.3322, 0.4997, 0.0547], ["Ga", 0.4989, 0.8326, 0.0539], ["Ga", 0.4989, 0.3339, 0.0556], ["Ga", 0.6673, 0.6676, 0.0536], ["Ga", 0.8319, 1.0, 0.0551], ["Ga", 0.666, 0.1644, 0.0553], ["Ga", 0.8358, 0.5019, 0.0545], ["Ga", 0.002, 0.8343, 0.0551], ["Ga", 0.0008, 0.3356, 0.0531], ["N", 0.0, 0.5, 0.068], ["N", 0.1667, 0.8333, 0.068], ["N", 0.0, 0.0, 0.068], ["N", 0.1667, 0.3333, 0.068], ["N", 0.3333, 0.6667, 0.068], ["N", 0.3333, 0.1667, 0.068], ["N", 0.5, 0.5, 0.068], ["N", 0.6667, 0.8333, 0.068], ["N", 0.5, 0.0, 0.068], ["N", 0.6667, 0.3333, 0.068], ["N", 0.8333, 0.6667, 0.068], ["N", 0.8333, 0.1667, 0.068], ["Ga", 0.0, 0.5, 0.1092], ["Ga", 0.1667, 0.8333, 0.1092], ["Ga", 0.0, 0.0, 0.1092], ["Ga", 0.1667, 0.3333, 0.1092], ["Ga", 0.3333, 0.6667, 0.1092], ["Ga", 0.3333, 0.1667, 0.1092], ["Ga", 0.5, 0.5, 0.1092], ["Ga", 0.6667, 0.8333, 0.1092], ["Ga", 0.5, 0.0, 0.1092], ["Ga", 0.6667, 0.3333, 0.1092], ["Ga", 0.8333, 0.6667, 0.1092], ["Ga", 0.8333, 0.1667, 0.1092], ["N", 0.1667, 0.6667, 0.1226], ["N", 0.3333, 1.0, 0.1226], ["N", 0.1667, 0.1667, 0.1226], ["N", 0.3333, 0.5, 0.1226], ["N", 0.5, 0.8333, 0.1226], ["N", 0.5, 0.3333, 0.1226], ["N", 0.6667, 0.6667, 0.1226], ["N", 0.8333, 1.0, 0.1226], ["N", 0.6667, 0.1667, 0.1226], ["N", 0.8333, 0.5, 0.1226], ["N", 0.0, 0.8333, 0.1226], ["N", 1.0, 0.3333, 0.1226], ["Ga", 0.1667, 0.6667, 0.1637], ["Ga", 0.3333, 1.0, 0.1637], ["Ga", 0.1667, 0.1667, 0.1637], ["Ga", 0.3333, 0.5, 0.1637], ["Ga", 0.5, 0.8333, 0.1637], ["Ga", 0.5, 0.3333, 0.1637], ["Ga", 0.6667, 0.6667, 0.1637], ["Ga", 0.8333, 1.0, 0.1637], ["Ga", 0.6667, 0.1667, 0.1637], ["Ga", 0.8333, 0.5, 0.1637], ["Ga", 0.0, 0.8333, 0.1637], ["Ga", 1.0, 0.3333, 0.1637], ["N", 0.0, 0.5, 0.1772], ["N", 0.1667, 0.8333, 0.1772], ["N", 0.0, 0.0, 0.1772], ["N", 0.1667, 0.3333, 0.1772], ["N", 0.3333, 0.6667, 0.1772], ["N", 0.3333, 0.1667, 0.1772], ["N", 0.5, 0.5, 0.1772], ["N", 0.6667, 0.8333, 0.1772], ["N", 0.5, 0.0, 0.1772], ["N", 0.6667, 0.3333, 0.1772], ["N", 0.8333, 0.6667, 0.1772], ["N", 0.8333, 0.1667, 0.1772], ["Ga", 0.0, 0.5, 0.2183], ["Ga", 0.1667, 0.8333, 0.2183], ["Ga", 0.0, 0.0, 0.2183], ["Ga", 0.1667, 0.3333, 0.2183], ["Ga", 0.3333, 0.6667, 0.2183], ["Ga", 0.3333, 0.1667, 0.2183], ["Ga", 0.5, 0.5, 0.2183], ["Ga", 0.6667, 0.8333, 0.2183], ["Ga", 0.5, 0.0, 0.2183], ["Ga", 0.6667, 0.3333, 0.2183], ["Ga", 0.8333, 0.6667, 0.2183], ["Ga", 0.8333, 0.1667, 0.2183], ["N", 0.1667, 0.6667, 0.2318], ["N", 0.3333, 1.0, 0.2318], ["N", 0.1667, 0.1667, 0.2318], ["N", 0.3333, 0.5, 0.2318], ["N", 0.5, 0.8333, 0.2318], ["N", 0.5, 0.3333, 0.2318], ["N", 0.6667, 0.6667, 0.2318], ["N", 0.8333, 1.0, 0.2318], ["N", 0.6667, 0.1667, 0.2318], ["N", 0.8333, 0.5, 0.2318], ["N", 0.0, 0.8333, 0.2318], ["N", 1.0, 0.3333, 0.2318], ["H", 0.3333, 1.0, 0.2532], ["H", 0.1667, 0.1667, 0.2532], ["H", 0.3333, 0.5, 0.2532], ["H", 0.5, 0.8333, 0.2532], ["H", 0.6667, 0.6667, 0.2532], ["H", 0.6667, 0.1667, 0.2532], ["H", 0.8333, 0.5, 0.2532], ["H", 0.0, 0.8333, 0.2532], ["H", 1.0, 0.3333, 0.2532], ["O", 0.7812, 0.8788, 0.775], ["O", 0.808, 0.1985, 0.6872], ["N", 0.695, 0.6791, 0.7429], ["N", 0.9231, 0.4196, 0.8977], ["B", 0.8009, 0.0126, 0.8909], ["N", 0.283, 0.9373, 0.8049], ["B", 0.8084, 0.695, 0.7252], ["N", 0.4539, 0.4689, 0.9622], ["O", 0.215, 0.6725, 0.8797], ["O", 0.1747, 0.863, 0.7368], ["B", 0.0832, 0.1319, 0.744], ["Hf", 0.6135, 0.7894, 0.8684], ["N", 0.919, 0.4856, 0.9518], ["N", 0.1552, 0.8623, 0.6302], ["B", 0.3963, 0.011, 0.786], ["Hf", 0.2942, 0.5974, 0.8149], ["B", 0.6985, 0.6359, 0.9215], ["O", 0.3491, 0.4892, 0.9215], ["B", 0.9187, 0.9529, 0.7842], ["N", 0.4737, 0.9453, 0.6312], ["O", 0.8127, 0.1744, 0.9623], ["O", 0.3837, 0.172, 0.9626], ["B", 0.9123, 0.7059, 0.6933], ["O", 0.4725, 0.9558, 0.775], ["N", 0.9565, 0.9301, 0.8116], ["B", 0.2865, 0.1603, 0.7052], ["N", 0.8673, 0.0136, 0.6808], ["B", 0.7151, 0.8541, 0.9369], ["O", 0.1518, 0.2735, 0.9617], ["O", 0.9598, 0.5062, 0.6252], ["O", 0.2239, 0.6979, 0.7927], ["O", 0.2556, 0.0648, 0.8653], ["B", 0.9276, 0.4447, 0.9256], ["O", 0.5547, 0.5698, 0.6993], ["N", 0.8787, 0.8077, 0.7046], ["O", 0.4163, 0.3371, 0.7735], ["O", 0.1703, 0.2207, 0.8714], ["Hf", 0.0292, 0.3693, 0.7137], ["O", 0.7834, 0.2564, 0.8606], ["N", 0.2572, 0.7877, 0.6806], ["N", 0.7096, 0.9263, 0.9126], ["B", 0.3592, 0.0296, 0.9587], ["B", 0.4597, 0.5977, 0.9066], ["O", 0.7613, 0.7605, 0.937], ["O", 0.3797, 0.1628, 0.6299], ["B", 0.3829, 0.5351, 0.9516], ["O", 0.8368, 0.3697, 0.7271], ["O", 0.518, 0.1516, 0.6747], ["N", 0.2169, 0.9176, 0.9601], ["O", 0.5517, 0.3037, 0.7357], ["B", 0.2091, 0.7906, 0.809], ["Hf", 0.5387, 0.328, 0.6523], ["B", 0.27, 0.1795, 0.8783], ["O", 0.702, 0.2014, 0.9082], ["O", 0.1153, 0.7489, 0.8319], ["O", 0.0127, 0.8041, 0.9019], ["N", 0.962, 0.1983, 0.8489], ["B", 0.207, 0.9853, 0.7259], ["Hf", 0.1051, 0.6619, 0.6537], ["O", 0.5348, 0.4695, 0.628], ["O", 0.3482, 0.5238, 0.6591], ["O", 0.8873, 0.1963, 0.6318], ["O", 0.046, 0.5581, 0.7341], ["Hf", 0.8422, 0.3454, 0.6521], ["B", 0.7411, 0.8284, 0.7485], ["B", 0.4821, 0.263, 0.7593], ["B", 0.8618, 0.5842, 0.9477], ["B", 0.7956, 0.2908, 0.8895], ["O", 0.6775, 0.3113, 0.6259], ["N", 0.7288, 0.0098, 0.8653], ["O", 0.1238, 0.2954, 0.6847], ["B", 0.8117, 0.1487, 0.8558], ["O", 0.0068, 0.9836, 0.6245], ["N", 0.3665, 0.5157, 0.7901], ["N", 0.5961, 0.626, 0.901], ["O", 0.021, 0.0414, 0.7658], ["O", 0.9531, 0.6891, 0.6681], ["B", 0.7651, 0.0581, 0.6792], ["N", 0.8663, 0.6092, 0.7179], ["O", 0.0592, 0.2404, 0.7388], ["O", 0.4273, 0.7, 0.8976], ["N", 0.4266, 0.1513, 0.7791], ["O", 0.1402, 0.0301, 0.6629], ["N", 0.1494, 0.1067, 0.9289], ["B", 0.9093, 0.5149, 0.7275], ["B", 0.3512, 0.2121, 0.7921], ["B", 0.2567, 0.4854, 0.638], ["O", 0.6627, 0.8794, 0.961], ["O", 0.4332, 0.8212, 0.7345], ["O", 0.0157, 0.4708, 0.676], ["B", 0.8711, 0.8512, 0.8344], ["O", 0.7174, 0.3898, 0.6766], ["Hf", 0.0447, 0.8908, 0.9395], ["O", 0.3608, 0.278, 0.6897], ["Hf", 0.3424, 0.4545, 0.6965], ["N", 0.4194, 0.7121, 0.8485], ["O", 0.2328, 0.5307, 0.7148], ["B", 0.9516, 0.7669, 0.8765], ["O", 0.9825, 0.0159, 0.9655], ["O", 0.239, 0.5899, 0.6253], ["O", 0.7531, 0.5494, 0.928], ["O", 0.4397, 0.503, 0.741], ["O", 0.5919, 0.0652, 0.7323], ["O", 0.184, 0.3465, 0.6283], ["N", 0.1822, 0.1064, 0.7277], ["Hf", 0.6431, 0.2287, 0.7092], ["Hf", 0.0354, 0.5781, 0.8616], ["B", 0.0311, 0.1649, 0.8719], ["N", 0.4834, 0.0193, 0.9599], ["B", 0.0345, 0.3313, 0.8391], ["O", 0.3799, 0.2656, 0.8951], ["B", 0.4073, 0.4628, 0.7694], ["O", 0.733, 0.7731, 0.8398], ["O", 0.6577, 0.8745, 0.6278], ["O", 0.3381, 0.6202, 0.9614], ["B", 0.0972, 0.9491, 0.639], ["Hf", 0.2408, 0.7287, 0.7213], ["O", 0.254, 0.1748, 0.811], ["N", 0.9253, 0.705, 0.9647], ["Hf", 0.0337, 0.1433, 0.6565], ["O", 0.9631, 0.8713, 0.8581], ["B", 0.8374, 0.9105, 0.7024], ["B", 0.3443, 0.6926, 0.8741], ["Hf", 0.3479, 0.9814, 0.659], ["B", 0.5691, 0.5868, 0.7276], ["Hf", 0.1562, 0.9815, 0.8296], ["B", 0.5864, 0.9275, 0.6419], ["N", 0.0918, 0.4637, 0.8333], ["O", 0.633, 0.9793, 0.6693], ["O", 0.7657, 0.9175, 0.7262], ["O", 0.3105, 0.0458, 0.7039], ["O", 0.945, 0.0887, 0.8937], ["B", 0.0883, 0.1358, 0.9517], ["Hf", 0.3366, 0.2884, 0.934], ["B", 0.5033, 0.9492, 0.7471], ["Hf", 0.6585, 0.0621, 0.9385], ["O", 0.8932, 0.6338, 0.867]]}, "definitions": "The barrier for holes is the channel's valence edge less the insulator's, and that for electrons is the insulator's conduction edge less the channel's. By our own rule, the glass's valence edge passes over one filled level for every 20 anions, which in oxides usually puts it 0.2 to 0.7 eV under the highest, and with nitrogen can put it further. Its conduction edge passes over up to as many empty levels that are spread over fewer than ten atoms.", "run_times": ["r²SCAN and HSE06 on the channel's crystal (4 atoms): 11 s on 16 vCPUs (Intel Xeon).", "melt, quench and vibrations of the glass with PET-MAD, 6 runs (122 atoms): 2,668 to 2,915 s each on 4 vCPUs (AMD EPYC).", "r²SCAN relaxation of the glass in the DFT code, 6 runs (122 atoms): 206 to 900 s each on 16 vCPUs (AMD EPYC).", "levels of the glass in the DFT code, once with HSE06 and twice with dielectric-dependent PBE0, 6 runs (122 atoms): 377 to 585 s each on 16 vCPUs (AMD EPYC, Intel Xeon).", "melt and quench of the insulator on the channel with PET-MAD, 10 runs (305 atoms): 1,310 to 2,922 s each on 16 vCPUs (AMD EPYC).", "r²SCAN relaxation of the stack in the DFT code, 10 runs (395 atoms): 509 to 1,805 s each on 16 vCPUs (Intel Xeon)."]}